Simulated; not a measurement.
{"formula": "Cu(NO3)2", "space_group": "Pmn2_1", "property": "magnetic ground state among collinear orders", "method": {"name": "r²SCAN", "program": "dft", "known_error": "On insulators without a U in our tests, it told rightly whether a magnet has a net moment or is an antiferromagnet in 124 of 135, missed measured ordered moments by 0.4 μB on average, and gave an order to 9 of 22 that really have none."}, "notes": ["The moments are spins alone, and a site's is that within a sphere whose radius is about 0.4 of its atom's shortest bond.", "A label such as O3 counts that element's sites, in the structure's order."], "caution": "Some of these results are doubtful; see the notes after them.", "structure": {"cell": {"a": 11.123, "b": 5.078, "c": 8.36}, "sites": [["Cu", "4b", 0.249, 0.2259, 0], ["N", "2a", 0, 0.2297, 0.0413], ["N", "2a", 0, 0.7812, 0.4735], ["N", "4b", 0.2105, 0.2301, 0.67], ["O", "2a", 0, 0.0484, 0.9465], ["O", "2a", 0, 0.6657, 0.6002], ["O", "4b", 0.0962, 0.3322, 0.0952], ["O", "4b", 0.096, 0.8488, 0.401], ["O", "4b", 0.2014, 0.3798, 0.7896], ["O", "4b", 0.2117, 0.3202, 0.5339], ["O", "4b", 0.2182, 0.9838, 0.6949]], "relaxed_in": "r²SCAN", "starting_structure": "a calculated one from the Materials Project"}, "values": {"magnetic_order": "antiferromagnetic", "kind_of_order_is_decided_in_this_method": true, "net_moment_μB_per_formula_unit": 0.0, "site_moments_μB": {"Cu": [0.66, -0.66], "O3": [0.05, -0.05], "O4": [0.05, -0.05], "O5": [0.05, -0.05], "O7": [0.05, -0.05]}, "list_of_orders": [{"order": "the ground state's order (spins opposed in none of the Cu–Cu pairs at 4.77 Å, none at 5.02 Å, none at 5.08 Å and all at 5.54 Å)", "energy_meV_per_magnetic_atom": -19.4}, {"order": "spins opposed in none of the Cu–Cu pairs at 4.77 Å, all at 5.02 Å, all at 5.08 Å and all at 5.54 Å", "energy_meV_per_magnetic_atom": -19.2}, {"order": "spins opposed in half of the Cu–Cu pairs at 4.77 Å, half at 5.02 Å, none at 5.08 Å and all at 5.54 Å", "energy_meV_per_magnetic_atom": -18.6}, {"order": "spins opposed in half of the Cu–Cu pairs at 4.77 Å, half at 5.02 Å, all at 5.08 Å and all at 5.54 Å", "energy_meV_per_magnetic_atom": -18.5}, {"order": "spins opposed in all of the Cu–Cu pairs at 4.77 Å, none at 5.02 Å, all at 5.08 Å and all at 5.54 Å", "energy_meV_per_magnetic_atom": -17.9}, {"order": "parallel spins", "energy_meV_per_magnetic_atom": 0}]}, "ground_state": {"method": "r²SCAN", "program": "dft", "energy_above_hull_meV_per_atom": 0}, "notes_on_the_results": {"notes": ["By their coarse meshes of k-points, the list's energies can be several meV off.", "Spins are parallel out to 5.08 Å, and opposed in all of the Cu–Cu pairs at 5.54 Å and in all at 5.58 Å. The spins form alternating (100) layers, 5.6 Å apart.", "This is the lowest state found from 14 collinear starts. The list's distances and energies, per Cu, are from rougher runs with fewer k-points, on the structure relaxed from parallel spins. With the full k-points, and relaxed only where that promised a gain, this state lies 19.3 meV per Cu below parallel spins. Relaxing this order promised next to no gain, so its structure is the one to which the parallel start relaxed. The list leaves out further states, from −17.9 up.", "Without a U, the gap in r²SCAN of a compound with moments on an open d shell can be several times too narrow."]}}